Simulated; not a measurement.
{"formula": "PrAlH6", "space_group": "R-3m", "property": "effective masses", "method": {"name": "r²SCAN without spin–orbit coupling or phonons, as the bare bands' conductivity masses, averaged over each edge's carriers at 300 K", "program": "Our DFT code and BoltzTraP2 26.3.1", "known_error": "We have no test with 4f electrons in the core, and in our tests against HSE06 with spin–orbit coupling, r²SCAN's mean masses were 8% off for the electrons of 12 semiconductors and 13% off for the holes of nine, which were mostly too light."}, "notes": ["A carrier's mass is the harmonic mean over directions.", "The distance to the next band is the least at one k-point, among the states within 0.1 eV of the edge.", "Real 4f levels, which are left out, can lie within the gap, and then take the place of a band edge.", "Coordinates of k are in the reciprocal axes of the conventional cell.", "The remaining notes are on the crystal's structure and ground state.", "Pr is calculated as trivalent, with its 4f electrons held in the core, so their moment and levels are left out. Its PAW file is pslibrary's, regenerated with an added f projector that was set by agreement with VASP.", "The gap in r²SCAN is usually too narrow, but the 4f levels that are left out, above all Pr's and Tb's, can really lie inside a wide gap, and make the real one narrower still."], "structure": {"cell": {"a": 6.474, "c": 6.234}, "sites": [["Pr", "3a", 0, 0, 0], ["Al", "3b", 0, 0, 0.5], ["H", "18h", 0.1186, 0.8814, 0.6747]], "relaxed_in": "r²SCAN", "starting_structure": "a calculated one from the Materials Project"}, "values": {"electron_mass_mₑ": 0.32, "electron_masses_by_direction_mₑ": {"in the ab plane": 0.24, "along c": 0.91}, "electron_density_of_states_mass_mₑ": 0.39, "effective_density_of_conduction_states_at_300_K_per_cm3": 6e+18, "conduction_bottom_at": "Γ", "distance_to_the_next_conduction_band_eV": 1.28, "hole_mass_mₑ": 0.8, "hole_masses_by_direction_mₑ": {"in the ab plane": 0.77, "along c": 0.88}, "hole_density_of_states_mass_mₑ": 2.2, "effective_density_of_valence_states_at_300_K_per_cm3": 8.4e+19, "valence_top_at": "zone-boundary point k = (0.5, 0, 0.5)", "distance_to_the_next_valence_band_eV": 0.11}, "ground_state": {"method": "r²SCAN", "program": "our DFT code", "energy_above_hull_meV_per_atom": 0, "magnetic_order_without_4f_moments": "none"}, "run_times": {"this_property": ["Our DFT code, r²SCAN single point with band energies, 5 runs (8 atoms, 128 k-points): from 4 s (bands at 94 k-points) to 6 s (bands at 262 k-points) on 4 vCPUs (AMD EPYC), summing to 26 s.", "BoltzTraP2, band interpolation and Boltzmann transport (8 atoms, 3 bands, 609 irreducible k-points): 8 s on 4 vCPUs (Intel Xeon).", "Together these used 2.3 vCPU-minutes."]}}